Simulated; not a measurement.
{"material": "amorphous SiO₂/largely crystalline HfO₂ with an oxide layer of 50% Ga and 50% Y", "family": "dipole layers between amorphous silica and largely crystalline hafnia", "design": {"dopant": "Ga", "codopant": "Y", "share": 50}, "added_cations_1e14_per_cm2": {"Ga": 3.63, "Y": 3.63}, "method": "Learned potentials made this structure. NEP89 quenched the two films, and PET-MAD relaxed them, and then, with every mass set to 25 u, melted the middle of the stack at 5000 K, held it at 3200 K for 4.5 ps, cooled it to 1400 K in 9 ps and then to 100 K, and relaxed it. r²SCAN at 500 eV (PAW, Γ point, dipole correction) then relaxed it for up to 12 steps, towards 0.12 eV/Å. Atoms tagged 0 stayed where the potentials put them, and those tagged 2 moved as one body. The undoped stacks' and crystalline oxides' values were calculated beforehand in the DFT code, with the same PAW files. A threshold shift is the vacuum step of a blank, which is the same stack with a layer of HfO₂, less this stack's.", "check_against_measurements": "This method missed its check: for six elements, differences between mean shifts were 0.32 V off, where 0.25 was allowed and predicting no change gives 0.44. That supports a large change's direction, and not its size. The other quantities are unchecked. No measured shift was compared for Ga. Measured with Y alone, in other stacks: −0.14 V for 0.1 nm of its oxide, and −0.22 V for 0.7 nm (Zheng et al., IEEE Transactions on Electron Devices, 2022).", "limits": "There is no silicon channel, gate metal or fixed charge, and the layer was put at the interface by hand. The potentials have no explicit long-range electrostatics. PET-MAD's energies favour large dipoles more than r²SCAN's do, so it probably exaggerates differences between layers. The slab's free faces can set its gap. The melt's height is fixed by an assumed volume for each oxide, which the added thickness mostly repeats.", "note": "This is one small glass. Its step scatters from glass to glass by 0.6 to 1.2 V, depending on the layer, so only the mean of many is a prediction. A state's shares are as the DFT code divides it among the atoms, and another division would give other shares.", "zero_of_the_shifts": "The blank only adds HfO₂ to HfO₂, which should shift nothing, yet its vacuum step lies 0.26 ± 0.05 V from that of the stack with no layer, for an unknown cause. So the zero of these shifts is unsure by about that much, and those from the blank were mostly more negative than the measured ones. This layer's mean shift is negative from the blank and positive from the stack with no layer, so the calculation doesn't show which way it moves a threshold.", "threshold_shift_of_all_cells_V": {"mean": -0.249, "standard_error": 0.071, "cells": 126, "mean_from_the_stack_with_no_layer": 0.009}, "r2SCAN": {"vacuum_step_hafnia_less_silica_eV": -2.559, "slab_gap_eV": 3.741, "highest_filled_state_shares": {"O": 0.95, "Si": 0.03, "Hf": 0.0, "Y": 0.02, "Ga": 0.0}, "lowest_empty_state_shares": {"O": 0.41, "Si": 0.0, "Hf": 0.58, "Y": 0.0, "Ga": 0.01}, "threshold_shift_V": 0.914, "largest_force_left_eV_per_angstrom": 0.101, "dopants": {"Ga": {"effective_coordination_number": 4.37, "oxygen_bond_angstrom": 1.904, "share_of_its_oxygens_on_Si": 0.35, "share_of_its_oxygens_on_Hf": 0.65}, "Y": {"effective_coordination_number": 5.01, "oxygen_bond_angstrom": 2.258, "share_of_its_oxygens_on_Si": 0.75, "share_of_its_oxygens_on_Hf": 0.31}}, "Si_O_Si_bridges": 39, "oxygens_on_one_Si": 18, "O_O_bonds": 0}, "structure_from_the_learned_potentials": {"cell_angstrom": [10.5, 10.5, 29.0], "elements": "O O O O O O Si Si Si O O O Si O Si Si Si Si O O O O O Si O O O Si O O Si O O O Si O O O Si O O Si O O O O O Si Si O Si O O O O O Si O O Si O Si O Si Si Si O O Si O O O O Hf Hf O Hf Hf O O Hf O O O Hf O O O O O O O Hf O Hf O O O O O Hf Hf O O O Hf Hf Hf O Hf O Hf O O O Hf O Hf O O O O O Hf O O O O O Hf O O Hf O Hf O O O Hf O O Hf Hf O O O O O O O Y O Y O Y Y O Ga O O Ga O Ga Ga", "tags": "11001100000011010001100001110101101101101100000100001011100001010101011112222112122221212122212121222122211211112112121221211112221211111111221211111111111111111111", "positions_angstrom": [[5.626, 3.836, 16.549], [1.463, 6.983, 11.196], [2.245, 6.961, 6.144], [9.739, 0.756, 5.357], [1.428, 2.029, 11.783], [7.188, 9.937, 10.206], [4.377, 3.445, 6.925], [8.325, 4.834, 6.706], [2.793, 5.748, 7.072], [3.972, 4.904, 6.293], [1.731, 2.239, 8.995], [9.006, 8.667, 5.685], [5.979, 7.701, 16.526], [3.37, 10.34, 14.183], [6.05, 4.673, 8.933], [6.676, 0.342, 11.49], [5.438, 9.182, 6.762], [8.047, 7.608, 6.482], [8.058, 1.578, 7.128], [1.125, 4.366, 10.62], [5.141, 0.479, 10.817], [2.16, 9.079, 7.895], [0.265, 2.458, 6.934], [9.608, 6.411, 8.716], [4.755, 3.789, 8.486], [7.09, 3.774, 9.885], [4.359, 7.902, 10.701], [0.888, 8.494, 11.416], [3.973, 8.956, 6.086], [8.351, 4.015, 12.182], [6.451, 1.424, 7.006], [9.686, 2.669, 10.295], [3.476, 5.449, 10.852], [10.213, 9.863, 7.564], [9.236, 6.803, 11.799], [10.056, 5.977, 12.93], [1.187, 9.284, 5.487], [5.66, 6.055, 9.605], [5.04, 2.538, 15.764], [9.506, 5.06, 7.818], [9.319, 6.182, 10.29], [1.972, 5.449, 11.463], [5.422, 9.258, 8.405], [1.712, 4.614, 7.544], [3.032, 2.526, 6.812], [6.487, 8.022, 6.355], [5.645, 2.652, 6.294], [4.116, 6.58, 9.839], [9.346, 2.083, 6.268], [3.34, 6.514, 8.385], [2.411, 8.58, 6.359], [6.914, 4.845, 7.552], [7.726, 6.795, 12.362], [8.411, 7.38, 8.091], [0.822, 9.392, 10.065], [9.823, 8.314, 11.825], [0.862, 2.744, 10.435], [0.404, 7.352, 8.488], [8.251, 6.157, 5.769], [1.647, 2.975, 7.566], [6.047, 0.08, 6.202], [2.658, 8.861, 13.914], [5.942, 1.275, 8.539], [8.183, 3.072, 10.91], [10.173, 9.781, 5.943], [5.81, 10.428, 9.411], [8.738, 3.546, 5.784], [3.812, 7.719, 13.675], [0.667, 8.96, 8.508], [7.508, 1.701, 11.555], [1.728, 9.206, 12.6], [6.478, 9.957, 12.821], [3.191, 6.571, 18.294], [1.924, 4.57, 22.11], [8.922, 4.564, 22.116], [0.173, 0.429, 21.819], [0.178, 7.154, 23.212], [7.032, 8.263, 19.3], [7.732, 4.391, 17.772], [7.176, 5.679, 21.832], [4.799, 5.308, 18.085], [7.176, 0.43, 21.826], [5.427, 6.01, 23.643], [0.157, 3.15, 21.628], [3.674, 1.901, 23.211], [9.005, 4.591, 19.982], [1.923, 0.761, 23.629], [3.837, 2.939, 14.728], [5.421, 3.198, 23.596], [8.794, 9.719, 19.976], [1.933, 8.454, 23.575], [3.692, 8.403, 21.623], [0.169, 1.902, 23.211], [5.028, 6.387, 16.308], [3.682, 7.156, 23.211], [10.483, 10.078, 18.086], [8.928, 8.451, 23.589], [9.096, 2.083, 19.541], [1.928, 6.014, 23.635], [1.916, 3.2, 23.578], [5.428, 9.815, 22.107], [10.484, 8.568, 19.548], [8.924, 0.756, 23.636], [3.677, 0.43, 21.817], [5.432, 8.452, 23.586], [7.354, 3.337, 19.493], [3.794, 8.278, 19.25], [5.427, 4.565, 22.119], [2.064, 5.091, 13.074], [1.944, 0.304, 17.942], [3.501, 3.839, 17.941], [3.361, 2.814, 19.55], [5.419, 0.755, 23.634], [1.491, 1.883, 19.205], [3.78, 0.91, 18.837], [7.172, 1.902, 23.218], [6.274, 8.462, 15.159], [8.923, 9.815, 22.109], [10.194, 6.45, 16.114], [8.931, 6.008, 23.64], [3.682, 3.151, 21.63], [8.792, 7.24, 19.388], [3.68, 5.678, 21.826], [0.342, 5.241, 14.544], [1.92, 9.354, 19.95], [5.407, 4.079, 19.794], [7.237, 9.833, 17.88], [8.915, 3.199, 23.594], [7.17, 3.148, 21.633], [1.926, 9.819, 22.103], [1.428, 1.35, 16.32], [0.174, 5.676, 21.826], [1.707, 7.197, 16.782], [10.475, 4.085, 17.619], [0.191, 3.43, 19.537], [1.944, 4.281, 20.066], [2.613, 8.95, 17.594], [6.725, 1.668, 18.636], [9.132, 5.952, 17.787], [5.431, 9.592, 19.916], [0.172, 8.401, 21.626], [7.18, 7.155, 23.218], [8.681, 0.619, 18.274], [7.182, 8.4, 21.628], [6.452, 2.128, 14.977], [7.312, 7.168, 17.37], [1.71, 8.371, 15.13], [2.097, 5.612, 15.66], [8.362, 4.65, 14.951], [5.134, 8.705, 17.572], [5.568, 10.41, 14.733], [0.494, 3.252, 14.692], [5.684, 7.711, 12.394], [5.736, 5.576, 13.358], [2.078, 1.816, 13.824], [3.911, 5.414, 14.407], [8.868, 1.96, 16.623], [0.101, 2.647, 16.384], [0.49, 7.008, 18.411], [4.789, 1.09, 16.519], [5.487, 0.29, 18.234], [5.464, 6.904, 19.44], [7.499, 5.098, 13.329], [7.569, 3.383, 16.048]]}, "structure_after_r2SCAN": {"cell_angstrom": [10.5, 10.5, 29.0], "elements": "O O O O O O Si Si Si O O O Si O Si Si Si Si O O O O O Si O O O Si O O Si O O O Si O O O Si O O Si O O O O O Si Si O Si O O O O O Si O O Si O Si O Si Si Si O O Si O O O O Hf Hf O Hf Hf O O Hf O O O Hf O O O O O O O Hf O Hf O O O O O Hf Hf O O O Hf Hf Hf O Hf O Hf O O O Hf O Hf O O O O O Hf O O O O O Hf O O Hf O Hf O O O Hf O O Hf Hf O O O O O O O Y O Y O Y Y O Ga O O Ga O Ga Ga", "tags": "11001100000011010001100001110101101101101100000100001011100001010101011112222112122221212122212121222122211211112112121221211112221211111111221211111111111111111111", "positions_angstrom": [[5.231, 3.931, 16.297], [1.32, 7.064, 11.168], [2.245, 6.961, 6.144], [9.739, 0.756, 5.357], [1.338, 2.082, 11.686], [7.246, 9.975, 10.163], [4.377, 3.445, 6.925], [8.325, 4.834, 6.706], [2.793, 5.748, 7.072], [3.972, 4.904, 6.293], [1.731, 2.239, 8.995], [9.006, 8.667, 5.685], [5.569, 7.677, 16.196], [3.356, 10.25, 14.062], [6.05, 4.673, 8.933], [6.734, 0.351, 11.462], [5.438, 9.182, 6.762], [8.047, 7.608, 6.482], [8.058, 1.578, 7.128], [1.037, 4.428, 10.443], [5.184, 0.447, 10.819], [2.16, 9.079, 7.895], [0.265, 2.458, 6.934], [9.608, 6.411, 8.716], [4.755, 3.789, 8.486], [7.064, 3.779, 9.886], [4.332, 7.945, 10.654], [0.746, 8.578, 11.366], [3.973, 8.956, 6.086], [8.355, 4.055, 12.145], [6.451, 1.424, 7.006], [9.639, 2.7, 10.207], [3.37, 5.533, 10.876], [10.213, 9.863, 7.564], [9.079, 6.925, 11.712], [9.861, 6.17, 12.896], [1.187, 9.284, 5.487], [5.619, 6.025, 9.643], [4.738, 2.62, 15.499], [9.506, 5.06, 7.818], [9.262, 6.199, 10.272], [1.815, 5.514, 11.344], [5.422, 9.258, 8.405], [1.712, 4.614, 7.544], [3.032, 2.526, 6.812], [6.487, 8.022, 6.355], [5.645, 2.652, 6.294], [4.093, 6.6, 9.837], [9.346, 2.083, 6.268], [3.34, 6.514, 8.385], [2.411, 8.58, 6.359], [6.914, 4.845, 7.552], [7.548, 6.853, 12.204], [8.411, 7.38, 8.091], [0.773, 9.471, 10.027], [9.659, 8.436, 11.703], [0.805, 2.791, 10.34], [0.404, 7.352, 8.488], [8.251, 6.157, 5.769], [1.647, 2.975, 7.566], [6.047, 0.08, 6.202], [2.52, 8.849, 13.778], [5.942, 1.275, 8.539], [8.173, 3.093, 10.877], [10.173, 9.781, 5.943], [5.837, 10.423, 9.399], [8.738, 3.546, 5.784], [3.517, 7.609, 13.455], [0.667, 8.96, 8.508], [7.535, 1.726, 11.55], [1.554, 9.349, 12.535], [6.546, 9.998, 12.809], [2.783, 6.601, 18.081], [1.479, 4.689, 21.77], [8.476, 4.682, 21.777], [-0.273, 0.547, 21.479], [-0.268, 7.272, 22.872], [6.596, 8.352, 18.9], [7.368, 4.433, 17.462], [6.73, 5.798, 21.492], [4.368, 5.344, 17.796], [6.73, 0.549, 21.486], [4.981, 6.128, 23.303], [-0.289, 3.269, 21.288], [3.228, 2.019, 22.872], [8.596, 4.702, 19.645], [1.477, 0.879, 23.289], [3.56, 2.95, 14.434], [4.976, 3.317, 23.256], [8.325, 9.805, 19.634], [1.487, 8.572, 23.235], [3.246, 8.521, 21.283], [-0.277, 2.02, 22.871], [4.577, 6.409, 16.035], [3.237, 7.274, 22.871], [10.058, 10.117, 17.766], [8.482, 8.569, 23.249], [8.67, 2.178, 19.231], [1.483, 6.132, 23.295], [1.47, 3.319, 23.238], [4.982, 9.934, 21.767], [10.043, 8.629, 19.215], [8.478, 0.874, 23.296], [3.231, 0.549, 21.477], [4.987, 8.57, 23.246], [6.943, 3.423, 19.176], [3.397, 8.316, 18.972], [4.982, 4.683, 21.779], [1.77, 5.069, 12.918], [1.542, 0.314, 17.709], [3.064, 3.882, 17.626], [2.902, 2.888, 19.233], [4.973, 0.874, 23.294], [1.046, 1.957, 18.884], [3.362, 0.999, 18.538], [6.726, 2.02, 22.879], [5.901, 8.371, 14.803], [8.478, 9.933, 21.77], [9.92, 6.532, 15.864], [8.485, 6.127, 23.3], [3.236, 3.27, 21.29], [8.355, 7.349, 19.01], [3.234, 5.796, 21.487], [0.096, 5.188, 14.364], [1.467, 9.486, 19.641], [4.983, 4.159, 19.48], [6.811, 9.962, 17.441], [8.469, 3.317, 23.254], [6.724, 3.267, 21.294], [1.48, 9.938, 21.763], [1.096, 1.306, 16.039], [-0.272, 5.795, 21.486], [1.362, 7.196, 16.539], [10.105, 4.111, 17.251], [-0.24, 3.519, 19.185], [1.498, 4.374, 19.735], [2.264, 8.989, 17.368], [6.331, 1.733, 18.385], [8.747, 6.032, 17.434], [5.015, 9.692, 19.566], [-0.274, 8.52, 21.286], [6.734, 7.274, 22.878], [8.28, 0.683, 17.978], [6.736, 8.518, 21.288], [6.191, 2.245, 14.758], [6.921, 7.188, 17.014], [1.51, 8.414, 14.956], [1.819, 5.613, 15.456], [8.185, 4.723, 14.812], [4.793, 8.695, 17.267], [5.514, 10.467, 14.641], [0.239, 3.185, 14.404], [5.55, 7.78, 12.418], [5.586, 5.59, 13.274], [1.867, 1.688, 13.67], [3.637, 5.388, 14.121], [8.538, 1.969, 16.336], [-0.227, 2.612, 16.064], [0.103, 7.039, 18.186], [4.496, 1.185, 16.261], [5.078, 0.406, 17.956], [5.082, 6.97, 19.148], [7.346, 5.153, 13.151], [7.292, 3.443, 15.792]]}, "run_times": ["melt and quench of 2 cells with the learned potential PET-MAD, 64 runs (164 atoms): 1,965 to 5,488 s each on 4 vCPUs (AMD EPYC, Intel Xeon).", "r²SCAN relaxation, 127 runs (164 atoms): 103 to 983 s each on 16 vCPUs (AMD EPYC, Intel Xeon).", "HSE06 single point, 4 runs (164 atoms): 441 to 606 s each on 16 vCPUs (AMD EPYC)."]}